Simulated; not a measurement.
{"formula": "Zr2CoZn3", "space_group": "R-3m", "property": "plasma frequency and Fermi velocity", "method": {"name": "r²SCAN", "program": "The DFT code and BoltzTraP2 26.3.1", "known_error": "In our tests on 28 metals, its plasma frequencies missed the measured ones by 13% in the median and were mostly too high, most of all in the magnets Fe and FeSn, at 1.7 and 2.6 times the measured."}, "notes": ["BoltzTraP2 interpolated the bands from 231 irreducible k-points. The sums over the Fermi surface are at 300 K, without spin–orbit coupling. The plasma frequency is Drude's, unscreened. All electrons are taken to have one mean free path λ, which isn't calculated. Correlations that make electrons heavier are left out.", "These are the figures of the magnetic order that is given, and can change much with that order.", "The remaining notes are on the crystal's structure and ground state.", "r²SCAN puts the magnetic metals Cr, Fe and Co too low in energy beside many of their compounds, so one that has been made can seem unstable, most of all where that element is among its competing phases.", "r²SCAN can give a metal moments that are too large, or that the real one lacks, and can choose the wrong order."], "values": {"plasma_frequency_eV": 3.82, "rms_fermi_velocity_1e5_m_per_s": 4.52, "resistivity_times_mean_free_path_1e-16_ohm_m2": 16.2, "lowest_plasma_frequency_eV": 3.58, "highest_plasma_frequency_eV": 4.27, "resistivity_times_mean_free_path_along_best_axis_1e-16_ohm_m2": 13.2, "resistivity_times_mean_free_path_along_worst_axis_1e-16_ohm_m2": 18.2, "spin_polarisation_of_current_percent": -9}, "structure": {"cell": {"a": 5.111, "c": 12.718}, "sites": [["Zr", "6c", 0, 0, 0.3744], ["Co", "3a", 0, 0, 0], ["Zn", "9d", 0.5, 0, 0.5]], "relaxed_in": "r²SCAN", "starting_structure": "a calculated one from the Alexandria database"}, "ground_state": {"method": "r²SCAN", "program": "dft", "energy_above_hull_meV_per_atom": 48, "magnetic_order": "ferrimagnetic"}, "notes_on_the_results": {"notes": ["The plasma frequency is 3.58 eV in the ab plane and 4.27 along c, with a root mean square of 3.82.", "The resistivity times λ is 18.2 × 10⁻¹⁶ Ω m² in the ab plane and 13.2 along c, with a harmonic mean of 16.2.", "The mean plasma frequency is 2.57 eV for the majority spin and 2.83 eV for the minority spin, which add in squares. In these sums the two spins have 0.22 and 0.22 states per eV and atom, with root-mean-square velocities of 4.26 and 4.76 × 10⁵ m/s. With one relaxation time, the current's spin polarisation is 9%, in favour of the minority spin."]}, "run_times": {"this_property": ["r²SCAN single point with band energies, 3 runs (6 atoms, 1,024 k-points, spin-polarised): from 9 s (bands at 320 k-points) to 20 s (bands at 231 k-points) on 16 vCPUs, summing to 42 s.", "BoltzTraP2, band interpolation and Boltzmann transport, 2 runs (6 atoms, 10 bands): 11 s (85 irreducible k-points) and 14 s (231 irreducible k-points) on 4 vCPUs (AMD EPYC).", "Together these used 13 vCPU-minutes."]}}